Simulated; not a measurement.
{"material": "amorphous SiO₂/largely crystalline HfO₂ with an oxide layer of 50% B and 50% Ra", "family": "dipole layers between amorphous silica and largely crystalline hafnia", "design": {"dopant": "Ra", "codopant": "B", "share": 50}, "added_cations_1e14_per_cm2": {"B": 3.63, "Ra": 3.63}, "method": "Learned potentials made this structure. NEP89 quenched the two films, and PET-MAD relaxed them, and then, with every mass set to 25 u, melted the middle of the stack at 5000 K, held it at 3200 K for 4.5 ps, cooled it to 1400 K in 9 ps and then to 100 K, and relaxed it. r²SCAN at 500 eV (PAW, Γ point, dipole correction) then relaxed it for up to 12 steps, towards 0.12 eV/Å. Atoms tagged 0 stayed where the potentials put them, and those tagged 2 moved as one body. The undoped stacks' and crystalline oxides' values were calculated beforehand in the DFT code, with the same PAW files. A threshold shift is the vacuum step of a blank, which is the same stack with a layer of HfO₂, less this stack's.", "check_against_measurements": "This method missed its check: for six elements, differences between mean shifts were 0.32 V off, where 0.25 was allowed and predicting no change gives 0.44. That supports a large change's direction, and not its size. The other quantities are unchecked. No measured shift was compared for B. No measured shift was compared for Ra.", "limits": "There is no silicon channel, gate metal or fixed charge, and the layer was put at the interface by hand. The potentials have no explicit long-range electrostatics. PET-MAD's energies favour large dipoles more than r²SCAN's do, so it probably exaggerates differences between layers. The slab's free faces can set its gap. The melt's height is fixed by an assumed volume for each oxide, which the added thickness mostly repeats.", "note": "This is one small glass. Its step scatters from glass to glass by 0.6 to 1.2 V, depending on the layer, so only the mean of many is a prediction. A state's shares are as the DFT code divides it among the atoms, and another division would give other shares.", "zero_of_the_shifts": "The blank only adds HfO₂ to HfO₂, which should shift nothing, yet its vacuum step lies 0.26 ± 0.05 V from that of the stack with no layer, for an unknown cause. So the zero of these shifts is unsure by about that much, and those from the blank were mostly more negative than the measured ones.", "threshold_shift_of_all_cells_V": {"mean": -0.933, "standard_error": 0.08, "cells": 128, "mean_from_the_stack_with_no_layer": -0.669}, "r2SCAN": {"vacuum_step_hafnia_less_silica_eV": 0.392, "slab_gap_eV": 3.17, "highest_filled_state_shares": {"O": 0.95, "Si": 0.0, "Hf": 0.02, "Ra": 0.03, "B": 0.0}, "lowest_empty_state_shares": {"O": 0.7, "Si": 0.28, "Hf": 0.01, "Ra": 0.01, "B": 0.01}, "threshold_shift_V": -1.188, "largest_force_left_eV_per_angstrom": 0.266, "dopants": {"B": {"effective_coordination_number": 2.66, "oxygen_bond_angstrom": 1.343, "share_of_its_oxygens_on_Si": 0.0, "share_of_its_oxygens_on_Hf": 0.6}, "Ra": {"effective_coordination_number": 5.54, "oxygen_bond_angstrom": 2.762, "share_of_its_oxygens_on_Si": 0.0, "share_of_its_oxygens_on_Hf": 0.84}}, "Si_O_Si_bridges": 48, "oxygens_on_one_Si": 0, "O_O_bonds": 0}, "structure_from_the_learned_potentials": {"cell_angstrom": [10.5, 10.5, 29.0], "elements": "O Si O O Si O O O Si O O O Si Si O O Si O O Si Si Si O O O O O O O Si Si O O Si O Si Si O Si O O O O O O O Si O O Si O Si O Si O Si O O O Si O O O Si O O Si Si O O O O O O Hf O O Hf O Hf O Hf O O Hf O O O O O O Hf O O Hf Hf O O Hf O Hf O O O O O O Hf Hf Hf O Hf O Hf Hf O Hf O O O O Hf O O O Hf Hf O O Hf O O O Hf O O Hf O O O Hf O O O O Ra Ra B O O Ra B O B B O O O O O O Ra", "tags": "111010011110011110000000011011011100110100001000111110100110100100001011222122221211212122112121111122112111112221121122112212211222121112221221111111111111111111", "positions_angstrom": [[4.952, 5.059, 18.079], [9.72, 9.421, 11.821], [5.973, 6.183, 8.931], [5.727, 4.44, 7.138], [4.119, 8.168, 11.508], [9.86, 3.636, 5.738], [4.069, 10.345, 7.477], [7.522, 7.873, 10.251], [0.719, 1.502, 11.623], [6.885, 3.92, 9.545], [5.622, 8.028, 12.185], [3.89, 1.062, 5.134], [5.192, 7.603, 5.922], [6.148, 1.187, 10.707], [0.954, 4.634, 9.796], [3.237, 5.719, 8.935], [1.632, 5.95, 9.046], [2.062, 2.992, 5.487], [9.553, 6.292, 5.896], [6.739, 4.906, 8.295], [4.602, 10.347, 5.931], [10.162, 10.208, 6.364], [0.714, 2.523, 7.674], [4.682, 3.587, 5.05], [3.867, 2.398, 7.393], [8.878, 6.053, 14.944], [2.239, 1.28, 12.122], [0.279, 1.008, 5.567], [8.951, 2.329, 9.058], [8.498, 8.642, 9.182], [3.622, 2.554, 5.773], [1.348, 7.206, 10.058], [2.885, 4.122, 14.173], [6.97, 8.71, 11.53], [6.201, 0.14, 6.099], [4.479, 6.776, 8.766], [1.32, 7.175, 11.679], [0.658, 1.43, 10.044], [4.22, 1.172, 8.419], [3.227, 0.926, 9.688], [7.399, 4.626, 5.162], [4.439, 8.884, 5.224], [8.222, 4.952, 7.609], [5.248, 6.187, 5.127], [5.684, 1.366, 9.149], [1.017, 6.368, 7.603], [5.783, 4.693, 5.545], [9.318, 7.638, 8.232], [0.6, 5.764, 12.088], [0.189, 4.452, 11.234], [3.627, 9.688, 11.737], [3.495, 0.726, 11.274], [0.429, 8.408, 12.245], [8.778, 4.847, 6.062], [6.522, 10.153, 10.973], [7.301, 9.563, 6.602], [8.658, 9.953, 5.823], [0.507, 3.066, 12.126], [2.893, 7.292, 12.184], [10.303, 7.266, 6.987], [7.42, 2.093, 11.173], [10.142, 0.188, 7.918], [4.367, 7.405, 7.292], [8.139, 3.162, 10.172], [7.586, 9.566, 8.204], [0.325, 8.695, 6.334], [10.347, 1.604, 8.685], [0.586, 2.57, 6.059], [9.092, 4.218, 10.972], [6.732, 8.081, 6.199], [9.502, 9.444, 10.205], [4.28, 7.883, 9.935], [8.765, 9.441, 21.936], [5.266, 6.718, 22.135], [1.766, 8.192, 23.521], [1.552, 0.7, 14.906], [3.508, 1.796, 23.944], [0.012, 0.356, 22.414], [5.259, 4.188, 21.938], [0.012, 5.604, 22.421], [3.53, 5.374, 20.257], [5.268, 8.191, 23.525], [0.067, 5.54, 20.258], [3.315, 6.517, 16.395], [7.014, 0.354, 22.422], [5.037, 7.85, 18.094], [7.011, 1.794, 23.95], [8.283, 10.229, 17.968], [0.016, 9.487, 23.888], [1.764, 6.717, 22.133], [0.391, 6.442, 16.279], [8.826, 4.129, 19.698], [1.762, 1.468, 22.129], [6.959, 4.924, 20.223], [8.76, 2.94, 23.526], [1.916, 9.35, 19.801], [3.531, 0.129, 20.302], [1.823, 5.17, 18.162], [6.92, 1.149, 18.257], [8.173, 2.609, 18.652], [1.76, 2.94, 23.522], [7.019, 9.487, 23.898], [4.627, 3.598, 16.266], [0.084, 2.965, 19.635], [3.515, 7.048, 23.944], [1.729, 7.8, 18.477], [3.154, 2.86, 19.533], [5.149, 4.092, 19.858], [1.08, 2.521, 14.595], [3.516, 6.694, 18.506], [0.012, 1.793, 23.946], [3.513, 5.605, 22.42], [8.764, 6.718, 22.134], [3.715, 1.212, 18.549], [1.658, 4.054, 19.879], [8.762, 1.471, 22.132], [0.101, 6.481, 18.36], [0.488, 4.862, 14.644], [3.518, 9.49, 23.896], [0.017, 7.045, 23.949], [2.153, 10.496, 18.118], [8.623, 9.378, 19.82], [5.271, 9.438, 21.94], [5.264, 1.467, 22.136], [5.476, 2.341, 19.066], [8.766, 8.191, 23.522], [7.013, 5.603, 22.423], [9.556, 8.054, 18.671], [7.011, 0.209, 20.254], [3.513, 0.354, 22.419], [7.003, 4.236, 23.899], [1.77, 9.439, 21.935], [6.44, 5.134, 16.194], [5.26, 2.942, 23.524], [7.08, 8.09, 19.867], [0.053, 10.24, 20.22], [5.339, 9.038, 19.804], [8.754, 4.19, 21.941], [7.017, 7.044, 23.95], [1.76, 4.189, 21.939], [2.026, 5.056, 16.046], [0.005, 4.236, 23.895], [3.508, 4.239, 23.896], [9.756, 2.285, 15.044], [4.019, 1.363, 16.488], [10.378, 1.297, 17.448], [7.385, 7.342, 17.033], [5.027, 2.26, 16.323], [8.286, 8.969, 12.488], [3.558, 8.069, 20.129], [7.72, 3.704, 14.4], [4.102, 4.13, 13.752], [10.178, 0.436, 12.255], [5.399, 4.639, 16.809], [10.134, 5.796, 15.225], [5.243, 4.146, 13.271], [9.016, 5.279, 18.106], [1.634, 3.125, 16.402], [5.253, 10.372, 18.265], [6.349, 1.901, 16.371], [4.858, 1.516, 11.65], [3.105, 9.383, 15.626]]}, "structure_after_r2SCAN": {"cell_angstrom": [10.5, 10.5, 29.0], "elements": "O Si O O Si O O O Si O O O Si Si O O Si O O Si Si Si O O O O O O O Si Si O O Si O Si Si O Si O O O O O O O Si O O Si O Si O Si O Si O O O Si O O O Si O O Si Si O O O O O O Hf O O Hf O Hf O Hf O O Hf O O O O O O Hf O O Hf Hf O O Hf O Hf O O O O O O Hf Hf Hf O Hf O Hf Hf O Hf O O O O Hf O O O Hf Hf O O Hf O O O Hf O O Hf O O O Hf O O O O Ra Ra B O O Ra B O B B O O O O O O Ra", "tags": "111010011110011110000000011011011100110100001000111110100110100100001011222122221211212122112121111122112111112221121122112212211222121112221221111111111111111111", "positions_angstrom": [[4.176, 6.237, 18.23], [9.681, 9.475, 11.814], [5.982, 6.193, 8.907], [5.727, 4.44, 7.138], [4.098, 8.169, 11.495], [9.86, 3.636, 5.738], [4.069, 10.345, 7.477], [7.536, 7.847, 10.245], [0.689, 1.583, 11.777], [6.856, 3.9, 9.523], [5.607, 7.985, 12.154], [3.89, 1.062, 5.134], [5.192, 7.603, 5.922], [6.143, 1.149, 10.668], [0.976, 4.64, 9.735], [3.248, 5.714, 8.91], [1.65, 5.966, 9.038], [2.062, 2.992, 5.487], [9.553, 6.292, 5.896], [6.739, 4.906, 8.295], [4.602, 10.347, 5.931], [10.162, 10.208, 6.364], [0.714, 2.523, 7.674], [4.682, 3.587, 5.05], [3.867, 2.398, 7.393], [8.109, 7.138, 15.041], [2.232, 1.275, 12.086], [0.279, 1.008, 5.567], [8.898, 2.316, 8.893], [8.497, 8.643, 9.19], [3.622, 2.554, 5.773], [1.348, 7.234, 10.015], [2.088, 5.101, 14.237], [6.946, 8.69, 11.515], [6.201, 0.14, 6.099], [4.479, 6.776, 8.766], [1.277, 7.21, 11.642], [0.518, 1.562, 10.144], [4.22, 1.172, 8.419], [3.193, 0.96, 9.65], [7.399, 4.626, 5.162], [4.439, 8.884, 5.224], [8.222, 4.952, 7.609], [5.248, 6.187, 5.127], [5.688, 1.351, 9.105], [1.017, 6.368, 7.603], [5.783, 4.693, 5.545], [9.318, 7.638, 8.232], [0.498, 5.811, 11.978], [0.157, 4.476, 11.135], [3.639, 9.699, 11.66], [3.472, 0.744, 11.24], [0.398, 8.452, 12.188], [8.778, 4.847, 6.062], [6.462, 10.1, 10.902], [7.301, 9.563, 6.602], [8.658, 9.953, 5.823], [0.496, 3.201, 12.146], [2.85, 7.303, 12.13], [10.303, 7.266, 6.987], [7.453, 2.014, 11.067], [10.142, 0.188, 7.918], [4.367, 7.405, 7.292], [8.132, 3.106, 10.077], [7.586, 9.566, 8.204], [0.325, 8.695, 6.334], [10.347, 1.604, 8.685], [0.586, 2.57, 6.059], [9.091, 4.192, 10.811], [6.732, 8.081, 6.199], [9.476, 9.483, 10.19], [4.278, 7.882, 9.916], [7.941, 10.547, 22.087], [4.441, 7.824, 22.286], [0.942, 9.298, 23.672], [0.921, 1.785, 14.533], [2.683, 2.902, 24.096], [-0.812, 1.462, 22.566], [4.434, 5.294, 22.09], [-0.812, 6.71, 22.573], [2.71, 6.518, 20.407], [4.443, 9.297, 23.677], [-0.742, 6.688, 20.395], [2.472, 7.608, 16.52], [6.189, 1.46, 22.573], [4.186, 9.022, 18.202], [6.187, 2.9, 24.101], [7.426, 11.371, 18.104], [-0.809, 10.593, 24.039], [0.939, 7.823, 22.284], [-0.415, 7.47, 16.411], [8.0, 5.266, 19.838], [0.938, 2.574, 22.28], [6.142, 6.053, 20.401], [7.935, 4.046, 23.677], [1.071, 10.471, 19.942], [2.691, 1.245, 20.464], [1.02, 6.253, 18.284], [6.066, 2.294, 18.407], [7.337, 3.742, 18.807], [0.936, 4.046, 23.674], [6.194, 10.593, 24.05], [3.65, 4.807, 16.446], [-0.734, 4.125, 19.768], [2.691, 8.154, 24.096], [0.911, 8.932, 18.592], [2.324, 4.007, 19.708], [4.335, 5.251, 20.002], [0.274, 3.573, 14.578], [2.701, 7.832, 18.632], [-0.812, 2.899, 24.097], [2.689, 6.71, 22.571], [7.94, 7.824, 22.285], [2.873, 2.356, 18.747], [0.834, 5.207, 20.036], [7.938, 2.577, 22.284], [-0.707, 7.592, 18.471], [-0.246, 6.008, 14.677], [2.693, 10.596, 24.048], [-0.808, 8.151, 24.1], [1.301, 11.643, 18.294], [7.796, 10.504, 19.94], [4.446, 10.544, 22.091], [4.439, 2.573, 22.287], [4.641, 3.479, 19.271], [7.942, 9.297, 23.674], [6.188, 6.709, 22.574], [8.747, 9.159, 18.826], [6.18, 1.34, 20.4], [2.688, 1.46, 22.57], [6.179, 5.342, 24.051], [0.945, 10.545, 22.087], [5.408, 6.397, 16.161], [4.435, 4.048, 23.676], [6.246, 9.224, 20.002], [-0.778, 11.361, 20.37], [4.512, 10.166, 19.933], [7.93, 5.296, 22.093], [6.193, 8.15, 24.102], [0.936, 5.295, 22.09], [1.249, 6.087, 16.163], [-0.819, 5.342, 24.047], [2.684, 5.345, 24.048], [8.947, 3.283, 14.96], [3.115, 2.547, 16.692], [9.536, 2.489, 17.622], [6.602, 8.474, 17.13], [4.092, 3.472, 16.519], [8.246, 9.013, 12.46], [2.73, 9.195, 20.266], [6.843, 4.811, 14.628], [3.275, 4.905, 13.804], [10.131, 0.463, 12.286], [4.467, 5.873, 16.896], [9.368, 6.887, 15.305], [4.387, 4.69, 13.296], [8.19, 6.401, 18.246], [0.755, 4.159, 16.429], [4.405, 11.533, 18.417], [5.428, 3.155, 16.56], [4.856, 1.522, 11.592], [2.2, 10.518, 15.978]]}, "run_times": ["melt and quench of 2 cells with the learned potential PET-MAD, 64 runs (162 atoms): 3,363 to 5,382 s each on 4 vCPUs (AMD EPYC).", "r²SCAN relaxation, 128 runs (162 atoms): 277 to 1,927 s each on 16 vCPUs (AMD EPYC, Intel Xeon).", "HSE06 single point, 4 runs (162 atoms): 402 to 919 s each on 16 vCPUs (AMD EPYC, Intel Xeon)."]}